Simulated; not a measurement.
{"formula": "NbNiIr2", "space_group": "P4/mmm", "property": "magnetic ground state among collinear orders", "method": {"name": "r²SCAN", "program": "dft", "known_error": "On metals of V to Ni other than oxides and halides in our tests, it told rightly whether a magnet has a net moment or is an antiferromagnet in 82 of 96, made strong magnets' net moments 14% too large on average, and gave moments to 13 of 22 that have no magnetic order. Its competing phases and elements may have used any of our builds. Put on one zero, their energies agreed within 0.13 meV per atom in nine of ten, but about one magnetic run in fifty ended in another state."}, "notes": ["The moments are spins alone, and a site's is that within a sphere whose radius is about 0.4 of its atom's shortest bond.", "The values with spin–orbit coupling rest on a further run, with no atom moved and the spins started along c. All the others leave it out.", "Moments that are too large can reverse the polarisation's sign, as they do in iron.", "In our tests r²SCAN made most magnetic metals' net moments too large, a few by over half. A weak moment can be several times too large, and even a large one may not be real."], "caution": "Some of these results are doubtful; see the notes after them.", "structure": {"cell": {"a": 3.89, "c": 3.719}, "sites": [["Nb", "1a", 0, 0, 0], ["Ni", "1c", 0.5, 0.5, 0], ["Ir", "2e", 0, 0.5, 0.5]], "relaxed_in": "r²SCAN", "starting_structure": "a calculated one from the Alexandria database"}, "values": {"magnetic_order": "ferromagnetic", "kind_of_order_is_decided_in_this_method": true, "net_moment_μB_per_formula_unit": 0.7, "magnetisation_T": 0.15, "site_moments_μB": {"Nb": -0.08, "Ni": 0.48, "Ir": 0.2}, "spin_polarisation_at_fermi_level_percent": -25, "with_spin_orbit": {"sizes_of_spin_moments_μB": {"Ni": 0.46, "Ir": 0.19}, "net_spin_moment_μB_per_formula_unit": 0.69}, "without_it_on_the_same_k_points": {"sizes_of_spin_moments_μB": {"Ni": 0.48, "Ir": 0.2}, "net_spin_moment_μB_per_formula_unit": 0.7}, "list_of_orders": [{"order": "parallel spins", "energy_meV_per_magnetic_atom": 0}, {"order": "no moments", "energy_meV_per_magnetic_atom": 31}]}, "ground_state": {"method": "r²SCAN", "program": "dft", "energy_above_hull_meV_per_atom": 51}, "notes_on_the_results": {"notes": ["By their coarse meshes of k-points, the list's energies can be several meV off.", "The polarisation is averaged over about 0.1 eV, and is negative since it favours the minority spin.", "This is the lowest state found from 11 collinear starts. The list's distances and energies, per Ni, are from rougher runs with fewer k-points, on the structure relaxed from parallel spins. With the two compared states relaxed and with the full k-points, the best other state lies 34 meV per Ni higher."]}}